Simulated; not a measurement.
{"formula": "Ba8Sr2Au", "space_group": "C2/m", "property": "Bader charges", "method": {"name": "r²SCAN, with Bader's analysis of the density", "program": "our DFT code", "known_error": "In our tests on over 100 crystals, our DFT code's and VASP's mean charges of an element differed by 0.01 e in the median, and by about 0.3 e at most, in perchlorates, where our DFT code's match a calculation with all the electrons."}, "notes": ["Sites are numbered by element in the order of the structure's list, and are given only where an element's atoms differ by 0.05 e or more.", "A range is over the atoms of one site, which the magnetic order or its distortion makes unlike.", "A Bader charge is not an oxidation state: in a salt it's usually smaller, and in an alloy it also counts how the atoms share the space.", "Our own script averages the atoms' charges, and gives any maximum of the density on a bond between two like atoms of a non-metal or metalloid to those atoms.", "Electrons between the atoms, as in an electride, count as an atom's unless the density has a maximum there.", "The values leave out spin–orbit coupling.", "The remaining notes are on the crystal's structure and ground state.", "r²SCAN can give a metal moments that are too large, or that the real one lacks, and can choose the wrong order."], "caution": "The crystal's structure or ground state is in some doubt; see the notes after the results.", "structure": {"cell": {"a": 27.963, "b": 4.623, "c": 10.65, "beta": 104.59}, "sites": [["Ba", "4i", 0.0891, 0, 0.5894], ["Ba", "4i", 0.1191, 0, 0.0228], ["Ba", "4i", 0.3121, 0, 0.6135], ["Ba", "4i", 0.4823, 0, 0.779], ["Sr", "4i", 0.2822, 0, 0.1774], ["Au", "2a", 0, 0, 0]], "relaxed_in": "r²SCAN", "starting_structure": "a calculated one from the Alexandria database"}, "values": {"mean_charges_e": {"Ba": 0.33, "Sr": -0.32, "Au": -1.71}, "charges_of_unlike_sites_e": {"Ba1": 0.03, "Ba2": {"from": 0.44, "to": 0.5}, "Ba3": 0.12, "Ba4": 0.71}, "mean_basin_volumes_Å3": {"Ba": 58.6, "Sr": 70.2, "Au": 49.2}, "electrons_outside_the_atoms_per_formula_unit": 0.3}, "ground_state": {"method": "r²SCAN", "program": "our DFT code", "energy_above_hull_meV_per_atom": 0, "magnetic_order": "ferromagnetic", "kind_of_order_is_decided_in_this_method": false}, "notes_on_the_results": {"notes": ["The density has maxima away from the nuclei, whose 0.30 electrons per formula unit belong to no atom.", "The remaining notes are on the crystal's structure and ground state.", "The crystal's relaxation moved far from the starting structure.", "The magnetic order is undecided, since a rougher run with opposed spins, which are slight within the atomic spheres, ended near or below parallel spins and wasn't followed up.", "In its magnetic order, a distortion shifts atoms by up to 0.05 Å, which is averaged out in the structure that is given."]}, "run_times": {"this_property": ["Our DFT code, r²SCAN single point with Bader charges, with its SCF unconverged (22 atoms, 80 k-points, spin-polarised): 12 min on 16 vCPUs (AMD EPYC).", "Our DFT code, r²SCAN single point with Bader charges (22 atoms, 80 k-points, spin-polarised): 20 min on 32 vCPUs (AMD EPYC).", "Together these used 14 vCPU-hours."]}}